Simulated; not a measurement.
{"material": "amorphous SiO₂/largely crystalline HfO₂ with an oxide layer of 75% Sr and 25% Ta", "family": "dipole layers between amorphous silica and largely crystalline hafnia", "design": {"dopant": "Sr", "codopant": "Ta", "share": 25}, "added_cations_1e14_per_cm2": {"Sr": 5.44, "Ta": 1.81}, "method": "Learned potentials made this structure. NEP89 quenched the two films, and PET-MAD relaxed them, and then, with every mass set to 25 u, melted the middle of the stack at 5000 K, held it at 3200 K for 4.5 ps, cooled it to 1400 K in 9 ps and then to 100 K, and relaxed it. r²SCAN at 500 eV (PAW, Γ point, dipole correction) then relaxed it for up to 12 steps, towards 0.12 eV/Å. Atoms tagged 0 stayed where the potentials put them, and those tagged 2 moved as one body. The undoped stacks' and crystalline oxides' values were calculated beforehand in the DFT code, with the same PAW files. A threshold shift is the vacuum step of a blank, which is the same stack with a layer of HfO₂, less this stack's.", "check_against_measurements": "This method missed its check: for six elements, differences between mean shifts were 0.32 V off, where 0.25 was allowed and predicting no change gives 0.44. That supports a large change's direction, and not its size. The other quantities are unchecked. Measured with Sr alone, in other stacks: the most negative of five caps of unknown dose (Kirsch et al., Applied Physics Letters, 2008), whose shifts were 0.25 to 0.6 V in size (Sivasubramani et al., VLSI Symposium 2007).", "limits": "There is no silicon channel, gate metal or fixed charge, and the layer was put at the interface by hand. The potentials have no explicit long-range electrostatics. PET-MAD's energies favour large dipoles more than r²SCAN's do, so it probably exaggerates differences between layers. The slab's free faces can set its gap. The melt's height is fixed by an assumed volume for each oxide, which the added thickness mostly repeats.", "note": "This is one small glass. Its step scatters from glass to glass by 0.6 to 1.2 V, depending on the layer, so only the mean of many is a prediction. A state's shares are as the DFT code divides it among the atoms, and another division would give other shares.", "zero_of_the_shifts": "The blank only adds HfO₂ to HfO₂, which should shift nothing, yet its vacuum step lies 0.26 ± 0.05 V from that of the stack with no layer, for an unknown cause. So the zero of these shifts is unsure by about that much, and those from the blank were mostly more negative than the measured ones.", "threshold_shift_of_all_cells_V": {"mean": -0.908, "standard_error": 0.078, "cells": 128, "mean_from_the_stack_with_no_layer": -0.643}, "r2SCAN": {"vacuum_step_hafnia_less_silica_eV": -1.66, "slab_gap_eV": 3.713, "highest_filled_state_shares": {"O": 0.95, "Si": 0.03, "Hf": 0.0, "Sr": 0.02, "Ta": 0.0}, "lowest_empty_state_shares": {"O": 0.36, "Si": 0.0, "Hf": 0.35, "Sr": 0.01, "Ta": 0.28}, "threshold_shift_V": -0.245, "largest_force_left_eV_per_angstrom": 0.054, "dopants": {"Sr": {"effective_coordination_number": 5.82, "oxygen_bond_angstrom": 2.526, "share_of_its_oxygens_on_Si": 0.59, "share_of_its_oxygens_on_Hf": 0.48}, "Ta": {"effective_coordination_number": 4.38, "oxygen_bond_angstrom": 1.908, "share_of_its_oxygens_on_Si": 0.2, "share_of_its_oxygens_on_Hf": 0.6}}, "Si_O_Si_bridges": 42, "oxygens_on_one_Si": 12, "O_O_bonds": 0}, "structure_from_the_learned_potentials": {"cell_angstrom": [10.5, 10.5, 29.0], "elements": "O O O O O Si O Si O O O O Si O Si O Si O Si O O O O Si O Si Si Si O Si O O O Si O Si Si O Si Si O O Si O O Si O Si O O O O O O O Si Si O O O O Si O O O O O O Si O O Si O Hf O O O O Hf Hf O O Hf O O Hf O O Hf O Hf O O O O O Hf O Hf O O O O O O O Hf O O O Hf Hf Hf O O Hf O Hf Hf O O O Hf Hf Hf O O O O O O Hf Hf Hf O O Hf O O O O O O Hf O Sr Sr O O O O O O Ta Ta Sr O Sr O Sr Sr O O", "tags": "0001011101010110011000000001011011100000001011011100110001011111101111011222212112112211212122221211222212212112211212122211112221121112111112121111111111111111111", "positions_angstrom": [[1.98, 3.914, 7.77], [7.871, 2.614, 7.888], [5.545, 5.747, 6.392], [5.416, 8.164, 10.272], [4.013, 0.08, 5.812], [0.083, 7.724, 16.587], [3.661, 6.17, 9.488], [0.294, 5.294, 11.341], [9.98, 6.447, 5.01], [5.552, 3.059, 12.327], [4.756, 4.007, 8.159], [3.724, 1.26, 12.106], [0.583, 4.335, 8.499], [5.646, 1.434, 10.269], [7.805, 0.492, 13.51], [0.914, 9.46, 8.749], [7.845, 2.907, 6.273], [1.144, 5.54, 12.624], [2.232, 10.188, 9.312], [8.814, 4.104, 5.752], [8.344, 1.584, 5.437], [6.611, 7.559, 8.069], [1.002, 4.284, 5.356], [5.262, 9.753, 6.428], [1.362, 9.98, 6.236], [8.335, 0.04, 5.96], [10.143, 5.045, 5.85], [7.095, 0.689, 10.458], [5.351, 8.254, 5.804], [5.81, 4.667, 12.33], [7.16, 9.887, 9.494], [2.798, 0.661, 8.063], [9.813, 3.956, 11.734], [2.104, 0.748, 12.229], [6.519, 0.563, 14.529], [9.176, 7.733, 5.648], [5.084, 4.227, 6.59], [10.095, 8.07, 6.945], [2.203, 3.553, 6.182], [0.196, 9.522, 7.301], [6.27, 3.27, 6.022], [4.989, 9.603, 8.015], [4.626, 2.288, 11.237], [9.394, 0.018, 7.215], [8.41, 1.588, 10.189], [4.388, 4.691, 9.628], [2.123, 1.965, 5.877], [3.864, 7.573, 10.375], [7.116, 0.265, 12.021], [5.5, 5.125, 10.782], [6.756, 10.362, 6.299], [8.835, 9.25, 5.031], [8.515, 1.941, 13.909], [10.497, 7.146, 18.162], [10.26, 2.956, 8.672], [2.582, 0.539, 6.464], [6.294, 7.138, 6.522], [3.083, 8.877, 9.761], [7.734, 7.048, 5.841], [3.666, 7.46, 11.929], [8.084, 4.182, 9.86], [8.504, 4.86, 11.261], [5.126, 5.278, 13.646], [9.416, 6.21, 11.08], [1.832, 0.58, 10.601], [10.331, 5.324, 7.453], [3.741, 3.368, 10.39], [0.97, 5.042, 9.897], [8.721, 2.824, 9.201], [7.417, 4.954, 12.429], [3.7, 4.014, 5.774], [6.071, 8.812, 8.955], [5.415, 4.931, 19.956], [1.857, 7.276, 22.462], [5.354, 0.593, 23.99], [0.106, 0.907, 22.164], [5.353, 3.4, 23.928], [0.132, 1.649, 18.511], [8.857, 2.026, 22.457], [7.396, 2.281, 15.65], [5.671, 6.457, 16.186], [1.854, 0.594, 23.985], [3.743, 3.717, 19.809], [0.296, 4.137, 17.73], [5.358, 8.653, 23.936], [5.358, 7.277, 22.467], [9.735, 9.021, 16.38], [1.667, 7.972, 16.172], [3.607, 9.942, 23.562], [1.902, 7.373, 20.368], [0.108, 9.944, 23.56], [3.794, 7.84, 17.999], [3.606, 0.908, 22.17], [8.857, 5.841, 23.987], [5.352, 5.84, 23.99], [7.11, 8.685, 21.985], [9.144, 5.132, 17.374], [0.106, 6.16, 22.168], [8.666, 0.983, 18.667], [5.35, 7.706, 20.197], [1.855, 5.84, 23.983], [3.606, 6.16, 22.167], [1.853, 3.4, 23.923], [7.106, 6.161, 22.175], [3.597, 2.315, 18.286], [3.6, 3.43, 21.973], [0.104, 4.689, 23.552], [1.551, 9.598, 19.292], [0.106, 8.68, 21.982], [1.976, 4.612, 19.722], [0.267, 3.476, 19.683], [3.602, 4.69, 23.554], [5.355, 2.026, 22.461], [8.74, 2.236, 20.296], [2.938, 5.143, 15.317], [7.108, 9.943, 23.566], [5.363, 2.32, 20.304], [1.855, 2.025, 22.454], [5.322, 1.166, 18.543], [1.86, 8.651, 23.931], [8.855, 3.402, 23.926], [0.101, 3.431, 21.969], [0.086, 8.276, 19.844], [5.615, 6.338, 18.305], [2.038, 0.936, 18.66], [5.048, 10.278, 17.003], [7.104, 3.434, 21.975], [7.106, 0.911, 22.176], [8.858, 8.652, 23.939], [8.654, 3.81, 15.962], [2.199, 9.851, 13.036], [7.104, 4.691, 23.559], [7.186, 3.79, 19.78], [3.448, 8.614, 19.9], [9.185, 9.695, 19.4], [8.861, 0.594, 23.987], [7.316, 8.674, 19.841], [1.921, 2.133, 20.34], [9.08, 4.622, 19.543], [8.273, 0.835, 16.714], [2.288, 0.138, 16.722], [3.615, 8.684, 21.98], [6.823, 0.039, 19.307], [8.858, 7.28, 22.467], [6.995, 2.439, 18.22], [0.034, 3.653, 14.041], [2.069, 5.756, 17.536], [3.876, 10.484, 19.426], [4.272, 4.89, 17.661], [8.734, 9.759, 13.851], [6.996, 7.861, 18.105], [8.813, 7.396, 20.406], [10.017, 6.334, 15.909], [4.754, 4.928, 15.599], [3.539, 9.208, 16.579], [7.348, 9.07, 15.951], [1.182, 1.756, 13.061], [0.369, 10.452, 14.738], [7.195, 5.125, 18.114], [4.749, 9.565, 12.792], [2.397, 7.105, 13.821], [4.092, 8.684, 14.944], [5.628, 3.248, 15.683]]}, "structure_after_r2SCAN": {"cell_angstrom": [10.5, 10.5, 29.0], "elements": "O O O O O Si O Si O O O O Si O Si O Si O Si O O O O Si O Si Si Si O Si O O O Si O Si Si O Si Si O O Si O O Si O Si O O O O O O O Si Si O O O O Si O O O O O O Si O O Si O Hf O O O O Hf Hf O O Hf O O Hf O O Hf O Hf O O O O O Hf O Hf O O O O O O O Hf O O O Hf Hf Hf O O Hf O Hf Hf O O O Hf Hf Hf O O O O O O Hf Hf Hf O O Hf O O O O O O Hf O Sr Sr O O O O O O Ta Ta Sr O Sr O Sr Sr O O", "tags": "0001011101010110011000000001011011100000001011011100110001011111101111011222212112112211212122221211222212212112211212122211112221121112111112121111111111111111111", "positions_angstrom": [[1.98, 3.914, 7.77], [7.871, 2.614, 7.888], [5.545, 5.747, 6.392], [5.432, 8.199, 10.267], [4.013, 0.08, 5.812], [0.572, 6.966, 16.319], [3.73, 6.128, 9.45], [0.409, 5.185, 11.366], [9.98, 6.447, 5.01], [5.852, 2.897, 12.126], [4.756, 4.007, 8.159], [3.896, 1.21, 12.094], [0.583, 4.335, 8.499], [5.708, 1.27, 10.162], [8.046, 0.066, 13.366], [0.914, 9.46, 8.749], [7.845, 2.907, 6.273], [1.333, 5.288, 12.611], [2.269, 10.14, 9.287], [8.814, 4.104, 5.752], [8.344, 1.584, 5.437], [6.611, 7.559, 8.069], [1.002, 4.284, 5.356], [5.262, 9.753, 6.428], [1.362, 9.98, 6.236], [8.335, 0.04, 5.96], [10.143, 5.045, 5.85], [7.184, 0.592, 10.396], [5.351, 8.254, 5.804], [5.959, 4.506, 12.261], [7.269, 9.826, 9.394], [2.798, 0.661, 8.063], [9.889, 3.862, 11.717], [2.308, 0.645, 12.218], [6.857, 0.02, 14.5], [9.176, 7.733, 5.648], [5.084, 4.227, 6.59], [10.095, 8.07, 6.945], [2.203, 3.553, 6.182], [0.196, 9.522, 7.301], [6.27, 3.27, 6.022], [4.989, 9.603, 8.015], [4.77, 2.178, 11.148], [9.394, 0.018, 7.215], [8.438, 1.58, 10.178], [4.442, 4.656, 9.636], [2.123, 1.965, 5.877], [3.897, 7.536, 10.326], [7.222, 0.081, 11.933], [5.557, 5.093, 10.787], [6.756, 10.362, 6.299], [8.835, 9.25, 5.031], [8.802, 1.467, 13.825], [10.913, 6.455, 17.933], [10.26, 2.956, 8.672], [2.582, 0.539, 6.464], [6.294, 7.138, 6.522], [3.081, 8.785, 9.675], [7.734, 7.048, 5.841], [3.711, 7.36, 11.871], [8.144, 4.203, 9.872], [8.62, 4.832, 11.282], [5.198, 4.913, 13.617], [9.566, 6.159, 11.177], [1.971, 0.514, 10.606], [10.331, 5.324, 7.453], [3.852, 3.303, 10.398], [1.027, 5.01, 9.889], [8.729, 2.826, 9.199], [7.514, 4.947, 12.431], [3.7, 4.014, 5.774], [6.092, 8.817, 8.936], [5.94, 4.146, 19.854], [2.411, 6.47, 22.272], [5.908, -0.213, 23.799], [0.66, 0.1, 21.973], [5.907, 2.594, 23.737], [0.673, 0.896, 18.308], [9.412, 1.22, 22.267], [7.838, 1.666, 15.641], [6.034, 5.742, 16.11], [2.408, -0.213, 23.794], [4.28, 2.935, 19.618], [0.777, 3.462, 17.644], [5.912, 7.847, 23.746], [5.912, 6.471, 22.276], [10.203, 8.22, 15.971], [2.189, 7.206, 16.07], [4.162, 9.135, 23.371], [2.431, 6.588, 20.159], [0.662, 9.137, 23.369], [4.306, 7.083, 17.856], [4.16, 0.101, 21.979], [9.411, 5.034, 23.797], [5.906, 5.033, 23.799], [7.665, 7.879, 21.794], [9.644, 4.495, 17.344], [0.66, 5.353, 21.977], [9.209, 0.21, 18.438], [5.91, 6.934, 20.006], [2.409, 5.033, 23.792], [4.16, 5.354, 21.977], [2.407, 2.594, 23.732], [7.66, 5.355, 21.984], [4.139, 1.523, 18.095], [4.154, 2.623, 21.782], [0.658, 3.883, 23.362], [2.105, 8.822, 19.095], [0.66, 7.874, 21.791], [2.502, 3.801, 19.621], [0.774, 2.683, 19.528], [4.156, 3.884, 23.363], [5.909, 1.219, 22.27], [9.275, 1.436, 20.088], [3.261, 4.322, 15.356], [7.662, 9.137, 23.375], [5.923, 1.532, 20.112], [2.409, 1.219, 22.263], [5.834, 0.348, 18.372], [2.414, 7.845, 23.741], [9.409, 2.595, 23.736], [0.655, 2.625, 21.778], [0.625, 7.527, 19.66], [6.13, 5.601, 18.197], [2.567, 0.175, 18.475], [5.541, 9.458, 16.88], [7.658, 2.628, 21.784], [7.661, 0.104, 21.986], [9.412, 7.846, 23.749], [9.086, 3.188, 15.951], [2.478, 9.752, 12.997], [7.659, 3.884, 23.368], [7.682, 2.99, 19.618], [3.978, 7.857, 19.722], [9.746, 8.929, 19.168], [9.415, -0.212, 23.796], [7.878, 7.907, 19.635], [2.449, 1.33, 20.161], [9.577, 3.851, 19.459], [8.892, 0.123, 16.475], [2.794, -0.592, 16.548], [4.169, 7.877, 21.789], [7.387, -0.732, 19.101], [9.412, 6.473, 22.277], [7.485, 1.657, 17.972], [0.248, 3.415, 14.015], [2.538, 5.079, 17.545], [4.403, 9.73, 19.312], [4.74, 4.124, 17.621], [8.977, 9.298, 13.542], [7.576, 7.07, 17.912], [9.37, 6.633, 20.217], [10.542, 5.536, 15.714], [5.09, 4.21, 15.565], [3.977, 8.449, 16.413], [7.776, 8.383, 15.645], [1.343, 1.577, 13.068], [0.562, 10.042, 14.557], [7.682, 4.367, 18.021], [4.882, 9.405, 12.767], [3.028, 6.292, 13.78], [4.539, 8.057, 14.752], [6.045, 2.608, 15.51]]}, "run_times": ["melt and quench of 2 cells with the learned potential PET-MAD, 64 runs (163 atoms): 2,571 to 5,003 s each on 4 vCPUs (AMD EPYC, Intel Xeon).", "r²SCAN relaxation, 128 runs (163 atoms): 130 to 856 s each on 16 vCPUs (AMD EPYC, Intel Xeon).", "HSE06 single point, 4 runs (163 atoms): 419 to 709 s each on 16 vCPUs (AMD EPYC, Intel Xeon)."]}